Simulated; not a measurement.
{"formula": "Li5Mn5O12", "space_group": "C2/m", "property": "relaxed structure and formation energy", "method": {"name": "r²SCAN+U (U = 1.7 eV on Mn)", "program": "dft", "known_error": "On oxides and halides with a U in our tests, it missed measured formation enthalpies by 0.03 eV per atom and volumes by 1% on average. Its competing phases and elements may have used any of our builds. Put on one zero, their energies agreed within 0.13 meV per atom in nine of ten, but about one magnetic run in fifty ended in another state."}, "notes": ["A learned potential took the relaxation's first steps, and DFT finished it. No distortion of lower symmetry was looked for, except any that an order of spins or orbitals brings, so the crystal may be unstable against one.", "The hull is built from a list of measured and predicted phases of these elements, in the same method. Most of those were relaxed by a learned potential and then loosely by DFT, which in a few left the potential's cell as it was.", "The energies of the metals with a U, and of O₂, F₂ and Cl₂, each have a shift that is fitted to measured formation enthalpies.", "A label such as Li1 counts that element's sites, in the structure's order.", "The formation energy is relative to bcc Li, Mn's fitted energy and O₂'s fitted energy.", "Its gap is called direct or indirect in the zone of the magnetic cell, which is twice as large as the crystal's primitive cell and folds its bands.", "In our tests on oxides, the gap in r²SCAN with a U missed measured ones by 0.5 eV on average, and was about as often too wide as too narrow.", "r²SCAN+U can choose the wrong magnetic order, or give one to a crystal that really has none."], "caution": "Some of these results are doubtful; see the notes after them.", "values": {"formation_energy_eV_per_atom": -2.046, "energy_above_hull_meV_per_atom": 75, "band_gap_eV": 1.0, "gap_is_direct": false, "least_direct_gap_eV": 1.08, "density_g_per_cm3": 3.81, "volume_Å3_per_atom": 9.92, "magnetic_order": "antiferromagnetic", "kind_of_order_is_decided_in_this_method": true, "net_moment_μB_per_formula_unit": 0.0, "dimensions_of_bonding": 3, "is_polar": false, "nearest_neighbours_Å": {"Mn–O": 1.89, "Li–O": 1.92}, "neighbours": {"Li1": "6 O (2 at 1.98 and 4 at 2.13 Å) [LiO₆ octahedron, angles 80 to 100°]", "Li2": "4 O (2 at 1.92, 1 at 1.96 and 1 at 1.99 Å) [LiO₄, with angles of 89 to 126°]", "Mn1": "6 O (2 at 1.90 and 4 at 2.05 Å) [MnO₆ octahedron, angles 81 to 99°]", "Mn2 and Mn3": "6 O at 1.89 to 1.92 Å [MnO₆ octahedron, angles 81 to 98°]", "O1": "3 Mn (1 at 1.90 and 2 at 1.91 Å)", "O2 and O3": "2 Mn at 1.91 to 1.92 Å and 3 Li at 1.92 to 2.13 Å", "O4": "3 Mn (1 at 1.89, 1 at 1.92 and 1 at 2.05 Å) and 1 Li at 1.96 Å"}, "shortest_distances_of_other_pairs_Å": {"Li–Li": 2.62, "Li–Mn": 2.72, "Mn–Mn": 2.85}, "lowest_mixture_of_other_formulas": [{"formula": "Li5Mn7O16", "space_group": "Pnnm", "share_of_atoms": 0.594, "formation_energy_eV_per_atom": -2.078, "structure_is_from": "the Materials Project"}, {"formula": "Li2MnO3", "space_group": "C2/m", "share_of_atoms": 0.364, "formation_energy_eV_per_atom": -2.198, "structure_is_from": "the Materials Project"}, {"formula": "Mn3O4", "space_group": "I4_1/amd", "share_of_atoms": 0.042, "formation_energy_eV_per_atom": -2.061}], "energy_above_that_mixture_meV_per_atom": 75}, "structure": {"cell": {"a": 4.925, "b": 8.764, "c": 10.252, "beta": 99.37}, "sites": [["Li", "2a", 0, 0, 0], ["Li", "8j", 0.2194, 0.1582, 0.2072], ["Mn", "2d", 0, 0.5, 0.5], ["Mn", "4g", 0, 0.3373, 0], ["Mn", "4h", 0, 0.1661, 0.5], ["O", "4i", 0.1953, 0, 0.5931], ["O", "4i", 0.3773, 0, 0.1019], ["O", "8j", 0.1407, 0.1859, 0.8956], ["O", "8j", 0.2107, 0.3229, 0.5999]], "relaxed_in": "r²SCAN+U (U = 1.7 eV on Mn)", "before_relaxation": {"source": "a calculated one from the Alexandria database", "space_group": "P-1", "cell": {"a": 5.031, "b": 5.102, "c": 10.436, "alpha": 84.63, "beta": 80.78, "gamma": 61.19}, "sites": [["Li", "1a", 0, 0, 0], ["Li", "2i", 0.0535, 0.3248, 0.7932], ["Li", "2i", 0.3757, 0.6909, 0.7913], ["Mn", "1f", 0.5, 0, 0.5], ["Mn", "2i", 0.1643, 0.6672, 0.4997], ["Mn", "2i", 0.3371, 0.3248, 0.0001], ["O", "2i", 0.0437, 0.6322, 0.896], ["O", "2i", 0.1049, 0.3594, 0.6028], ["O", "2i", 0.1908, 0.0064, 0.4076], ["O", "2i", 0.3309, 0.6233, 0.1043], ["O", "2i", 0.3748, 0.0037, 0.8981], ["O", "2i", 0.4703, 0.6541, 0.5971]]}}, "notes_on_the_results": {"notes": ["The crystal's relaxation began in space group P-1 with 22 atoms in the primitive cell, and ended within 0.03 Å of the higher symmetry of space group C2/m.", "Through its 6 O, Li1 shares edges with 4 Li and 6 Mn, and corners with 4 Li (Li–O–Li 175°). Through its 4 O, Li2 shares edges with 1 Li and 2 Mn, and corners with 4 Li (Li–O–Li 88 to 175°) and 5 Mn. Through their 6 O, Mn1 and Mn3 each share edges with 6 Mn, and corners with 4 Li. Through its 6 O, Mn2 shares edges with 7 Li and 3 Mn, and corners with 4 Li.", "Another structure of this formula, one from Alexandria in space group P-1, lies 1 meV per atom above the crystal, which counts as a tie, and has nearly the same volume.", "Occupations of the d shells' natural orbitals, out of 1 for each spin, with U = 1.7 eV on Mn: Mn1, majority 1.00, 0.99 × 2, 0.97, 0.46 and minority 0.25, 0.18, 0.08, 0.07, 0.05; Mn3, majority 0.99 × 3, 0.50, 0.48 and minority 0.34, 0.32, 0.14, 0.13, 0.12; Mn2, majority 1.00, 0.99 × 2, 0.50, 0.48 and minority 0.33, 0.32, 0.13 × 2, 0.12.", "The electrons with a U may settle in several states, and this is the lowest that a search found in this cell."]}, "run_times": {"relaxation_and_ground_state": ["The learned potential PET-OMat, first guess at the structure, which DFT may not use (22 atoms): 11 s on 4 vCPUs (AMD EPYC).", "r²SCAN+U single point, 47 runs (spin-polarised): from 14 s (22 atoms, 40 k-points) to 2.2 min (44 atoms, 96 k-points) on 16 vCPUs, summing to 23 min.", "r²SCAN+U search for the lowest filling of the orbitals (22 atoms, 18 k-points, spin-polarised, light settings): 37 s on 4 vCPUs (Intel Xeon).", "r²SCAN+U search for the lowest filling of the orbitals (44 atoms, 8 k-points, spin-polarised, light settings): 11 s on 16 vCPUs (Intel Xeon).", "r²SCAN+U relaxation, 5 runs (spin-polarised): from 31 s (22 atoms, 192 k-points, 2 steps) to 1.9 min (22 atoms, 108 k-points, 13 steps) on 16 vCPUs (Intel Xeon), summing to 5.8 min.", "r²SCAN+U single point with band energies, 3 runs (44 atoms, 96 k-points, spin-polarised): from 1.7 min (bands at 23 k-points) to 2.2 min (bands at 30 k-points) on 16 vCPUs (Intel Xeon), summing to 5.9 min.", "Together these used 9.4 vCPU-hours."]}}